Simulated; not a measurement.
{"fragment": "Al(C2H5)3", "formula": "AlC6H15", "covered_by": "Ti*, 26 in the cell, or 19.0 a nm²", "face": "γ-TiAl(110)", "about": "Part of a network of reactions for the thermal atomic layer deposition of TiAl on itself. The slab was cut from the crystal at rev-vdW-DF2's lattice (a = 2.808, c = 4.064 Å), and is 8.4 Å thick, with its lowest 57% of atoms held and Al outermost. Its indices are those of the usual four-atom cell, whose a is √2 times that one. In rev-vdW-DF2 it had the lowest surface energy, by only 1 to 3%, of 8 endings of 5 low-index faces that aren't polar, each in its smallest cell, at chemical potentials midway between those of the film's equilibria with its two neighbouring solids. In rev-vdW-DF2's tests of this slab with Cl, CO and an adatom, a finer k-mesh than the energies' moved an energy of adsorption by up to 0.02 eV (1.3%), a wider cell (where the site was the same) by 0.02 eV (1.4%), and more held layers by 0.09 eV (6.0%), where the percentages are of those energies' mean size. The film is taken to be this form of the crystal, though it may grow in another, or be amorphous. The clean slab has no moment in rev-vdW-DF2, but r²SCAN+rVV10 has a magnetic state that is 5 meV an atom lower, which isn't used.", "method": "Plane-wave PAW DFT in our DFT code. rev-vdW-DF2 made the structures and vibrations, from starts that learned potentials proposed, and r²SCAN+rVV10, optB88-vdW and RPBE are single points on those structures. optB88-vdW is close kin to rev-vdW-DF2, so their agreement shows little. RPBE has no dispersion, so it binds large fragments too weakly, to the slab and to each other. A star marks what is adsorbed. Energies are electronic, with no zero-point energy unless they say so. PET-MAD ran with D3 dispersion. The slab is Al48Ti36, with its lowest 48 atoms held, in a cell of 1.37 nm² by 30 Å, with a dipole correction. Its k-mesh is 2×2 shifted for structures and 3×3 for energies, which are extrapolated from a Gaussian smearing of 0.2 eV. Each energy had a search for lower electronic states. rev-vdW-DF2's also tested for a magnet, and the other methods have spin only where it found one. In a bond or a structure the slab's atoms are marked (s) and the layer's (l), and z is from the slab's highest atom under the layer alone. Atoms count as bonded within 1.22 times the sum of their covalent radii plus 0.1 Å, and hollows of different stacking aren't told apart. Wavenumbers are with the slab held still, so by the reduced mass the stretch of a bond to one of its atoms is too low, by up to about half where that atom is much the lighter. The layer is held still too, so the stretch of a heavy atom's bond to one of its light atoms can be several times too low. The layer serves as the surface. Its atoms stay near their places in the lowest arrangement found in which all touch the slab, and none of the slab's moves by over about 1.8 Å. Each energy is taken against that layer alone. Whatever the equation names is added to the whole layer. Whether such a layer would form, or last at a process's temperature, isn't tested here.", "the_layer_alone_in_rev-vdW-DF2": {"copies_by_their_bonds": {"Ti to 4 Al and 1 Ti": 12, "Ti to 1 Al": 10, "Ti to 2 Al": 4}, "contacts_of_bonding_length_between_copies": {"Ti–Ti": 82}}, "known_errors": ["Against 9 binding energies of H, O and small molecules on Ru, Rh and Ir, derived from measurements, the mean absolute error was 0.33 eV (29% of the mean size) in rev-vdW-DF2, 0.49 (43%) in r²SCAN+rVV10, 0.33 (29%) in optB88-vdW and 0.29 (25%) in RPBE. In rev-vdW-DF2, all of them were too strong. RPBE's error is mostly that of NH₃ and two alkanes, which it binds too weakly or not at all. In rev-vdW-DF2, 7 differences between them of over 0.2 eV (0.61 on average) were 25% off, and 100% had the right sign. So rev-vdW-DF2 missed our pass mark (0.2 eV and 25%, with differences under 50% off and 85% right in sign). Trends between faces are barely tested. No measured case had a halogen, a precursor or a large ligand, or was on Mo or a compound.", "In all 26 whole reactions that were checked against tabulated enthalpies (of metal halides, carbonyls and RuO₄), all four methods put the way from the gaseous precursor to the film too far uphill, by a mean 1.6 to 1.9 eV a molecule (47% to 57% of the mean size). Their spread doesn't show this error, and how it's shared among the steps is unknown.", "That check is of clean faces. Among spectators only two values were checked, water's binding among O on Ru and CO's barrier to burning among O on Rh (with 0.44 of a layer, against the measured 0.5), and the mean absolute error was 0.18 eV (20% of the mean size) in rev-vdW-DF2, 0.33 (37%) in r²SCAN+rVV10, 0.18 (21%) in optB88-vdW and 0.27 (30%) in RPBE. These are too few for a pass.", "A lower arrangement may exist. A fragment that is no step's reactant has seldom had such a start.", "Of 161 random states and tops on covered faces, a search twice as long from another seed found one lower by over 0.1 eV for 29 (18%), by 1.12 eV at most, and only a higher one for 25. It found one for 1 of the 2 that had none.", "In 14 random cases with no spin in the narrower cells, VASP's r²SCAN+rVV10 gave the saddles' heights over their two ends within 0.008 eV of this program's on average (1.0% of their mean size), and 0.04 eV at worst."], "search": "The learned potential PET-MAD relaxed 112 starts, and then 96 changes to the lowest. The starts brought the free molecule down onto the layer, and as that could bond its centre to the surface, 72 more were docked. Another learned potential relaxed the lowest again, with more starts. DFT relaxed 5 of the proposed structures.", "reaction": "Al(C2H5)3(g) → Al(C2H5)3*", "its_energy_eV": {"covered": {"r²SCAN+rVV10": -5.32, "optB88-vdW": -4.58, "RPBE": -2.92, "signs": "agree"}}, "in_rev-vdW-DF2": {"bonded": "Al to 4 Ti; C to 1 Ti (×3); H to 1 Ti (×2)", "bonds_to_the_slab_Å": {"Al1–Ti(l)": [2.71, 2.71, 2.76, 2.82], "C2–Ti(l)": [2.29], "H3–Ti(l)": [2.14], "C9–Ti(l)": [2.27], "C16–Ti(l)": [2.38], "H17–Ti(l)": [2.12]}, "own_bonds_Å": {"Al1–C2": 2.13, "C2–H3": 1.14, "C2–C5": 1.53, "Al1–C9": 2.19, "C9–C12": 1.53, "Al1–C16": 2.15, "C16–C19": 1.54}, "bader_charge_e": "not given, as its basins were doubtful", "work_function_eV": {"the_layer_alone": 3.67, "with_it": 3.13}, "wavenumbers_cm-1": "74 85 94 116 139 154 161 176 177 209 226 237 261 277 283 291 305 317 402 431 448 522 533 602 849 857 887 906 908 965 969 974 980 1125 1129 1142 1144 1176 1192 1310 1371 1373 1379 1385 1388 1404 1413 1424 1443 1467 1476 2472 2620 2658 2667 2701 2712 2768 2928 2933 2933 2954 2959 2961 2986 3000", "structure_Å": "Al1 0.00 0.00 3.60; C2 1.62 -1.07 4.47; H3 1.96 -2.05 3.99; H4 1.09 -1.45 5.36; C5 2.87 -0.28 4.87; H6 3.58 -0.87 5.47; H7 2.61 0.63 5.42; H8 3.47 0.08 3.99; C9 0.05 1.61 5.07; H10 0.32 0.90 5.87; H11 0.93 2.32 5.07; C12 -1.22 2.36 5.47; H13 -2.08 1.68 5.57; H14 -1.12 2.94 6.40; H15 -1.54 3.12 4.70; C16 -1.67 -1.07 4.41; H17 -2.74 -0.81 4.17; H18 -1.57 -0.61 5.41; C19 -1.55 -2.60 4.55; H20 -1.36 -2.94 5.58; H21 -2.51 -3.11 4.26; H22 -0.71 -3.02 3.94; Ti(l) 2.30 -0.79 2.30; Ti(l) -2.18 -0.67 2.13; Ti(l) 0.05 2.66 3.06; Ti(l) 0.10 0.75 0.88"}, "notes": ["So that value says nothing of the layer's effect, and isn't given."], "doubts": ["Some of these results are doubtful; see the notes after them."], "notes_on_the_results": {"doubts": ["Al(C2H5)3* moves distant atoms of the slab or the layer by up to 0.75 Å, so its energy may include a change of the face itself.", "On PET-MAD 13 of 112 starts of Al(C2H5)3* broke up, so it may split as it lands. Its state is only the lowest that stayed whole."]}, "run_times": ["a search for a fragment's layers with the learned potential PET-MAD (112 atoms): 2,841 s on 16 vCPUs (AMD EPYC).", "anneals by molecular dynamics, and relaxations with a learned potential, and not DFT (110 atoms): 113 s on one shared H100.", "relaxations with a learned potential, and not DFT, 2 runs (110 to 132 atoms): 1 to 48 s each on one shared H100.", "rev-vdW-DF2 relaxation of a slab in our DFT code, 7 runs (110 to 132 atoms): 169 to 1,795 s each on 16 vCPUs (AMD EPYC, Intel Xeon).", "rev-vdW-DF2 single point on a slab in our DFT code, with a search for lower electronic states, 4 runs (110 to 132 atoms): 38 to 640 s each on 16 vCPUs (AMD EPYC).", "a search for a fragment's poses with the learned potential PET-MAD (132 atoms): 2,671 s on 16 vCPUs (AMD EPYC).", "r²SCAN+rVV10 single point on a slab in our DFT code, with a search for lower electronic states, 2 runs (110 to 132 atoms): 399 to 706 s each on 16 vCPUs (AMD EPYC, Intel Xeon).", "optB88-vdW single point on a slab in our DFT code, with a search for lower electronic states, 2 runs (110 to 132 atoms): 175 to 313 s each on 16 vCPUs (Intel Xeon).", "RPBE single point on a slab in our DFT code, with a search for lower electronic states, 2 runs (110 to 132 atoms): 63 to 66 s each on 16 vCPUs (AMD EPYC).", "rev-vdW-DF2 force constants of an adsorbate by finite differences in our DFT code, 4 runs (132 atoms): 1,014 to 2,504 s each on 16 vCPUs (Intel Xeon)."]}